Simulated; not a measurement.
{"formula": "YSc5Ni4", "space_group": "P4/mmm", "property": "orbital make-up of the electronic states", "method": {"name": "r²SCAN, with Löwdin's projections of the states", "program": "our DFT code", "known_error": "In our tests on 61 crystals, our DFT code and VASP agreed within 0.05 eV on a centre and 1 point on a share nine times in ten, but another choice of orbitals often changes a share by 10 to 60% of itself, and typically moves a centre by 0.1 eV, or by 0.3 for an early metal's d and 0.7 for a metal's p."}, "notes": ["Our DFT code projects the states on free atoms' orbitals, made orthogonal by Löwdin's method, and our own script averages over energy, so counts and shares are approximate.", "A shell's centre is the mean energy of the middle 80% of its filled states, over all its element's atoms, and its marks are the means around their 10% and 90% points. Its count includes its share of the bonds, so a formally empty shell has one too.", "Energies are from the Fermi level, and states are counted down to −12 eV, or −17 for Y 4d and Sc 3d. A shell may have gaps between its marks, so its centre is a mean and needn't be a level. Weight in a distant band can pull a mark far out, and the centre too.", "Densities of states are of both spins, and are converged to about 5%, except beside narrow peaks and in dips. Those at the Fermi level are averaged over about 0.1 eV, so beside a steep edge they take in its tail.", "The rest of the states lies in shells that aren't named, such as most elements' outer s, or in no orbital, as between the atoms. Most metals' empty p shells aren't projected on, so their neighbours' counts and shares take in part of that weight.", "The d shells of Y and Sc are wide enough to take in part of the neighbours' states, so their weight in the filled states and at the Fermi level can be too high."], "structure": {"cell": {"a": 3.176, "c": 17.992}, "sites": [["Y", "1a", 0, 0, 0], ["Sc", "1d", 0.5, 0.5, 0.5], ["Sc", "2h", 0.5, 0.5, 0.1553], ["Sc", "2h", 0.5, 0.5, 0.3268], ["Ni", "2g", 0, 0, 0.2392], ["Ni", "2g", 0, 0, 0.4136]], "relaxed_in": "r²SCAN", "starting_structure": "a calculated one from the Alexandria database"}, "values": {"filled_shells": {"Y 4d": {"electrons_per_atom": 2.3, "centre_eV": -1.01, "lower_mark_eV": -2.3, "upper_mark_eV": -0.2}, "Sc 3d": {"electrons_per_atom": 1.9, "centre_eV": -2.0, "lower_mark_eV": -3.6, "upper_mark_eV": -0.3}, "Ni 3d": {"electrons_per_atom": 8.9, "centre_eV": -2.15, "lower_mark_eV": -2.9, "upper_mark_eV": -1.3}}, "states_at_the_fermi_level_per_eV_per_atom": 0.87, "mean_states_per_eV_per_atom_in_ranges_from_the_fermi_level": {"−1.5 to 0 eV": 0.71, "−0.3 to 0 eV": 0.76, "0 to 0.3 eV": 0.96, "0 to 1.5 eV": 1.13}, "shares_at_the_fermi_level_percent": {"Sc 3d": 40, "Ni 3d": 22, "Y 4d": 18, "the rest": 21}, "states_at_the_fermi_level_per_eV_per_atom_of_its_element": {"Y 4d": 1.53, "Sc 3d": 0.7, "Ni 3d": 0.47}}, "ground_state": {"method": "r²SCAN", "program": "our DFT code", "energy_above_hull_meV_per_atom": 40, "magnetic_order": "none"}, "notes_on_the_results": {"notes": ["Within 1.5 eV of the Fermi level the density of states, per eV and atom and averaged over about 0.1 eV, is highest (1.92) at +1.15 eV. It stays above half of that from +0.63 to +1.38 eV. Within 1.5 eV of the Fermi level it is lowest (0.60) at −1.10 eV."]}, "run_times": {"this_property": ["Our DFT code, r²SCAN single point with density of states (10 atoms, 363 k-points, 1,764-point k-mesh for the density of states): 24 s on 16 vCPUs (AMD EPYC)."]}}